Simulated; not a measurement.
{"formula": "K3Bi3HfSe8", "space_group": "R-3m", "property": "lattice thermal conductivity", "of": {"temperature_K": 300}, "method": {"name": "the phonons' Boltzmann equation with three-phonon, four-phonon and isotope scattering, and wave-like tunnelling between branches, on forces from r²SCAN+rVV10", "program": "The DFT code, phono3py 4.13 and FourPhonon 1.3, with our own scripts for the force constants", "known_error": "In our test of r²SCAN near 300 K on 44 crystals that are bonded in three dimensions, it lay typically 13% above single crystals' measured values and 50% above polycrystals', and one in ten was off by a factor of 2."}, "notes": ["The crystal is taken as perfectly ordered, and any mixing of its elements on one kind of site, as in a solid solution, would usually lower the conductivity, and greatly if their masses differ widely.", "The conductivity is a mean over directions, for the perfect lattice as it is at 0 K, whether or not that survives to this temperature.", "The force constants were fitted to the forces in 84 randomly displaced supercells, with Born charges found by perturbation theory with r²SCAN.", "The strongest bonds set the cubic forces' share, which says little of a loosely held atom.", "The carriers' medians are weighted by the heat that each mode carries, and that of the free path needn't be the product of the other two. These medians follow whichever modes still carry the heat, so more scattering can raise them.", "Branches are counted from the lowest at each wavevector.", "The phonons' mesh has 441 wavevectors, and a listed mode's share of the heat is that of all its equivalent wavevectors together. The modes nearest Γ also stand for the longer waves that the mesh misses, so their shares, and those of the lowest frequencies, depend on the mesh.", "Tunnelling between branches is in the conductivity, and is left out of the shares of the heat and of the medians.", "An element's sites are numbered in the order in which the structure lists them.", "Wavevectors q are in the reciprocal axes of the conventional cell.", "The vibrations are calculated without spin–orbit coupling, which can shift them with such heavy atoms.", "The remaining notes are on the crystal's structure and ground state.", "Without spin–orbit coupling, the gap in r²SCAN+rVV10 of a compound of Pb, Bi or Po can be far wider than the real one, as it is in PbTe and Bi₂Te₃.", "With spin–orbit coupling a gap in r²SCAN+rVV10 is usually too narrow, so it needn't be nearer the real one than the gap without."], "values": {"conductivity_W_per_m_K": 1.4, "conductivity_by_axis_W_per_m_K": {"a": 1.6, "b": 1.6, "c": 0.91}, "isotopically_pure_conductivity_W_per_m_K": 1.4, "conductivity_in_100_nm_grains_W_per_m_K": 1.1, "conductivity_by_axis_within_one_100_nm_grain_W_per_m_K": {"a": 1.3, "b": 1.3, "c": 0.75}, "frequency_below_which_heat_is_carried_in_100_nm_grains_cm-1": {"50%": 42, "90%": 121}, "percent_of_heat_by_the_lowest_three_branches_in_100_nm_grains": 49, "lattice_thermal_diffusivity_mm2_per_s": 1.1, "isochoric_heat_capacity_MJ_per_m3_K": 1.3, "heat_carriers": {"median_free_path_nm": 13, "median_speed_km_per_s": 1.6, "median_lifetime_ps": 8.2, "percent_of_heat_capacity_that_carries_half_the_heat": 1.8}, "frequency_below_which_heat_is_carried_cm-1": {"50%": 33, "90%": 113}, "percent_of_heat_by_frequency_cm-1": {"0 to 20": 20, "20 to 40": 36, "40 to 60": 16, "60 to 80": 10, "80 to 100": 4, "100 to 120": 5, "120 to 140": 4, "over 140": 4}, "percent_of_heat_by_branch": {"1": 21, "2": 19, "3": 18, "4": 2, "5": 1, "6": 1, "7 to 45": 37}, "modes_that_carry_the_most_heat": [{"branch": 3, "at": "q = (1/7, 0, 0)", "equivalent_wavevectors": 6, "frequency_cm-1": 25, "speed_km_per_s": 3.6, "lifetime_ps": 25, "percent_of_heat": 7.1}, {"branch": 1, "at": "q = (0, 1/7, 1/3)", "equivalent_wavevectors": 6, "frequency_cm-1": 14, "speed_km_per_s": 1.7, "lifetime_ps": 98, "percent_of_heat": 4.9}, {"branch": 2, "at": "q = (1/7, 0, 0)", "equivalent_wavevectors": 6, "frequency_cm-1": 14, "speed_km_per_s": 2.2, "lifetime_ps": 48, "percent_of_heat": 4.8}, {"branch": 3, "at": "q = (1/7, 0, 1/3)", "equivalent_wavevectors": 6, "frequency_cm-1": 25, "speed_km_per_s": 3.1, "lifetime_ps": 20, "percent_of_heat": 3.3}, {"branch": 2, "at": "q = (0, 1/7, 1/3)", "equivalent_wavevectors": 6, "frequency_cm-1": 14, "speed_km_per_s": 1.6, "lifetime_ps": 51, "percent_of_heat": 2.3}, {"branch": 3, "at": "q = (0, 0, 1/3)", "equivalent_wavevectors": 2, "frequency_cm-1": 14, "speed_km_per_s": 2.8, "lifetime_ps": 47, "percent_of_heat": 1.9}, {"branch": 1, "at": "q = (1/7, 0, 0)", "equivalent_wavevectors": 6, "frequency_cm-1": 12, "speed_km_per_s": 1.9, "lifetime_ps": 23, "percent_of_heat": 1.7}, {"branch": 3, "at": "q = (0, 1/7, 1/3)", "equivalent_wavevectors": 6, "frequency_cm-1": 29, "speed_km_per_s": 3.2, "lifetime_ps": 9.1, "percent_of_heat": 1.6}], "heat_capacity_weighted_anharmonic_linewidth_percent_of_frequency": 3.9, "cubic_forces_at_classical_thermal_displacements_percent_of_harmonic": 21, "four_phonon_percent_of_heat_carrying_phonons_scattering": 7, "tunnelling_percent_of_conductivity": 19}, "structure": {"cell": {"a": 8.307, "c": 23.252}, "sites": [["K", "9d", 0.5, 0, 0.5], ["Bi", "9e", 0.5, 0, 0], ["Hf", "3a", 0, 0, 0], ["Se", "6c", 0, 0, 0.2608], ["Se", "18h", 0.1544, 0.8456, 0.0667]], "relaxed_in": "r²SCAN+rVV10", "starting_structure": "a calculated one from the Alexandria database"}, "ground_state": {"method": "r²SCAN+rVV10", "program": "dft", "energy_above_hull_meV_per_atom": 9, "magnetic_order": "none"}, "notes_on_the_results": {"notes": ["The conductivity would be 6% higher without four-phonon scattering, and 1% lower in the relaxation-time approximation.", "Our own correction for the longest sound waves, which phono3py's mesh samples poorly, gives 10% of the conductivity.", "The grains' walls are taken to scatter every phonon. The conductivity in grains includes 0.26 W/(m K) of tunnelling, which was calculated again with the walls' scattering added to the modes' widths. The values by axis within one grain include tunnelling.", "Tunnelling isn't calculated again for the mean values without four-phonon scattering and with one isotope of each element, but is held at 0.26 W/(m K).", "By the fitted force constants, the lowest optical mode at Γ is 38 cm⁻¹, moving the atoms mostly perpendicular to c, with 85% of its kinetic energy on Bi; and the lowest mode of the waves that double the cell, at q = (0, 0, 3/2), is 25 cm⁻¹, moving the atoms mostly perpendicular to c, with 51% of its kinetic energy on Bi, 32% on Se (27% on Se2) and 17% on Hf. Under 40 cm⁻¹ the fit can be off by tens of cm⁻¹, and can hide a weak instability. A mode can be low because its atoms are heavy, so these shares needn't show which atom is held most loosely.", "A separate calculation of its harmonic spectrum, by frozen waves, found no imaginary mode at its own wavevectors."]}, "run_times": {"this_property": ["Drawing of randomly displaced supercells: 1 s on 4 vCPUs (AMD EPYC).", "r²SCAN+rVV10 single point, 88 runs: from 6 s (45 atoms, 4 k-points) to 77 s (75 atoms, 2×2×2 k-mesh) on 16 vCPUs, summing to 39 min.", "r²SCAN DFPT permittivity and Born charges with their ground state (15 atoms, 50 k-points, 5×5×5 k-mesh for the density and further k-points of its own for the field's response): 56 s on 16 vCPUs (AMD EPYC).", "phono3py and FourPhonon, phonon Boltzmann transport with three-phonon scattering and randomly sampled four-phonon processes, after a fit of force constants to given forces (15 atoms, 441 three-phonon q-points): 3.3 min on 16 vCPUs (AMD EPYC).", "Together these used 11 vCPU-hours."]}}